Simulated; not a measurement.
{"formula": "SrSO4", "space_group": "Pnma", "property": "surface energy and band edges", "of": {"face": "(1 0 0)", "termination": "O, with Sr at 0.09 Å beneath it as cut"}, "method": {"name": "r²SCAN on a slab, with HSE06 for the band edges that are marked so", "program": "dft", "known_error": "In our tests on ten faces, ionisation energies were on average 0.4 eV off in HSE06 and 0.8 in r²SCAN, and up to 1.1 and 1.7 too low (MgO), and seven faces' affinities 0.3 and 0.4 eV off on average, and up to 0.9 and 1.2; the surface energy is untested."}, "notes": ["The band edges are the crystal's own, and leave out the face's states in the gap.", "The cut breaks 27.1 Sr–O (2.52 to 2.97 Å) bonds per nm², for the two new faces together.", "The slab is bare and stoichiometric. A learned potential (PET-OMat) chose its cut and starting positions, from which r²SCAN relaxed it, with its middle held. A reconstruction may have been missed.", "The remaining notes are on the crystal's structure and ground state.", "The gap in r²SCAN is typically 20 to 30% too narrow, by our tests."], "caution": "Some of these results are doubtful; see the notes after them.", "structure": {"cell": {"a": 8.361, "b": 5.353, "c": 6.883}, "sites": [["Sr", "4c", 0.1838, 0.25, 0.1572], ["S", "4c", 0.0629, 0.25, 0.6842], ["O", "4c", 0.1952, 0.25, 0.542], ["O", "4c", 0.4057, 0.25, 0.9095], ["O", "8d", 0.0781, 0.0249, 0.8104]], "relaxed_in": "r²SCAN", "starting_structure": "a measured one from the Crystallography Open Database", "slab": {"atoms": 72, "thickness_A": 25.1, "surface_cell": {"a": 5.35, "b": 6.88, "gamma": 90.0}}}, "values": {"surface_energy_J_per_m2": 0.7, "ionisation_energy_eV": 6.26, "electron_affinity_eV": -0.72, "ionisation_energy_hse06_eV": 7.12, "electron_affinity_hse06_eV": -0.97, "filled_surface_states_above_valence_top_eV": 0.41, "tensile_surface_stress_averaged_over_directions_N_per_m": 0.6, "outer_atoms_move_out_from_slab_middle_A": {"O": -0.23}}, "ground_state": {"method": "r²SCAN", "program": "dft", "energy_above_hull_meV_per_atom": 0, "magnetic_order": "none"}, "notes_on_the_results": {"notes": ["The slab's lowest empty level lies 1.2 eV below the crystal's conduction band. It isn't counted as a state of the face, since it is bound by under 0.7 eV, if at all, and so probably spreads into the vacuum.", "The gap is wider than any in our tests, so the band edges may be off by more than in those.", "Another cut of this face gives 0.75 J/m²."]}, "run_times": {"this_property": ["The learned potential PET-OMat, first guess at the structure, which DFT may not use (24 atoms): 13 s on 4 vCPUs (AMD EPYC).", "The learned potential PET-OMat, screening and relaxations of candidate slabs, 3 runs (at most 128 atoms): from 3.5 min (1 face) to 26 min (12 faces) on 16 vCPUs, summing to 37 min.", "r²SCAN relaxation in a fixed cell, 8 runs (cell with vacuum): from 22 s (48 atoms, 9 k-points, 6 steps) to 2.5 min (144 atoms, 6 k-points, 12 steps) on 16 vCPUs (AMD EPYC), summing to 7.2 min.", "r²SCAN single point, 10 runs (cell with vacuum): from 12 s (48 atoms, 6 k-points) to 57 s (144 atoms, 6 k-points) on 16 vCPUs (AMD EPYC), summing to 4.8 min.", "r²SCAN single point, 5 runs: from 11 s (24 atoms, 36 k-points) to 57 s (48 atoms, 12 k-points, cell with vacuum) on 4 vCPUs (AMD EPYC), summing to 2.3 min.", "r²SCAN single point with band energies, 4 runs (cell with vacuum): from 77 s (72 atoms, 12 k-points, bands at 22 k-points) to 2.1 min (144 atoms, 6 k-points, bands at 14 k-points) on 16 vCPUs (AMD EPYC), summing to 7.2 min.", "r²SCAN single point with band energies, 2 runs (24 atoms, bands at 1 k-point): 11 s (24 k-points) and 11 s (36 k-points) on 4 vCPUs (AMD EPYC).", "HSE06 single point with band energies (24 atoms, 24 k-points, bands at 3 k-points): 18 s on 16 vCPUs (AMD EPYC).", "HSE06 single point, 4 runs (cell with vacuum): from 65 s (48 atoms, 6 k-points) to 87 s (96 atoms, 2 k-points) on 16 vCPUs (AMD EPYC), summing to 4.9 min.", "Together these used 16 vCPU-hours.", "These runs were for 4 cuts of its faces together."]}}